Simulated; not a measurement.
{"formula": "La2MgNi3Sb4", "space_group": "P-4m2", "property": "Mössbauer parameters", "of": {"nucleus": "121Sb"}, "method": {"name": "r²SCAN", "program": "dft", "known_error": "In our tests its isomer shifts missed 16 measured ones by 0.5 mm/s on average, and its quadrupole couplings missed 83 measured ones of various elements, three of them Sb's, by 10% in the median."}, "notes": ["The parameters are for atoms at rest. Velocities are for the γ ray of 37.13 keV. The coupling is eQVzz, for the ground level's tabulated quadrupole moment Q of −543 mb (Stone, IAEA, INDC(NDS)-0833, 2021). A site's number counts its element's sites in the structure's order.", "The isomer shift is against InSb, from the density at the nucleus by a straight line that is fitted to the measured shifts of 16 sites. In our tests that line put InSb itself at +0.47 mm/s, and not at zero. How well it ranks similar crystals hasn't been tested.", "Spin–orbit coupling is left out, which can move the gradients at and beside Sb. In our tests it moved some heavy elements' by next to nothing, and Bi's in Bi₂Se₃ by over half."], "structure": {"cell": {"a": 4.528, "c": 10.542}, "sites": [["La", "2g", 0, 0.5, 0.2597], ["Mg", "1a", 0, 0, 0], ["Ni", "1b", 0.5, 0.5, 0], ["Ni", "2g", 0, 0.5, 0.6125], ["Sb", "1c", 0.5, 0.5, 0.5], ["Sb", "1d", 0, 0, 0.5], ["Sb", "2g", 0, 0.5, 0.8536]], "relaxed_in": "r²SCAN", "starting_structure": "a calculated one from the Alexandria database"}, "values": {"sites": {"Sb1": {"isomer_shift_mm_per_s": 0.55, "quadrupole_coupling_mm_per_s": 8.27, "Vzz_1e21_V_per_m2": -18.9, "asymmetry": 0, "Vzz_axis": "along c"}, "Sb2": {"isomer_shift_mm_per_s": 0.43, "quadrupole_coupling_mm_per_s": 9.44, "Vzz_1e21_V_per_m2": -21.5, "asymmetry": 0, "Vzz_axis": "along c"}, "Sb3": {"isomer_shift_mm_per_s": 2.02, "quadrupole_coupling_mm_per_s": 2.02, "Vzz_1e21_V_per_m2": -4.6, "asymmetry": 0.23, "Vzz_axis": "at right angles to c"}}, "mean_isomer_shift_mm_per_s": 1.26}, "ground_state": {"method": "r²SCAN", "program": "dft", "energy_above_hull_meV_per_atom": 90, "magnetic_order": "none"}, "notes_on_the_results": {"notes": ["By Löwdin's projections, Sb1's valence shell holds 1.61 s and 3.54 p electrons, of which the p orbital along the axis of Vzz holds 1.32 electrons, and the two across it 1.11 each on average; Sb2's valence shell holds 1.62 s and 3.52 p electrons, of which the p orbital along the axis of Vzz holds 1.33 electrons, and the two across it 1.10 each on average; Sb3's valence shell holds 1.60 s and 4.14 p electrons, of which the p orbital along the axis of Vzz holds 1.42 electrons, and the two across it 1.36 each on average. These counts move charge from anions to cations, so they compare only between sites with like neighbours, and to about 0.03 electron. In our tests such counts followed large changes of a gradient, but not always those of about 10%. In a few test crystals an s electron was worth about −19 mm/s of shift, and a p electron +1."]}, "run_times": {"this_property": ["r²SCAN single point with electric field gradients (10 atoms, 1,960 k-points): 63 s on 16 vCPUs (Intel Xeon).", "r²SCAN single point with electric field gradients (10 atoms, 864 k-points): 2.1 min on 4 vCPUs (Intel Xeon).", "r²SCAN single point (10 atoms, 384 k-points): 80 s on 4 vCPUs (Intel Xeon).", "Together these used 31 vCPU-minutes."]}}